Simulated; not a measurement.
{"formula": "Na4LiAt5", "space_group": "R-3m", "property": "refractive index and optical absorption", "method": {"name": "r²SCAN with spin–orbit coupling, by independent particles, with the shift that would give HSE06's gap without the coupling, and without excitons, local fields or phonons", "program": "dft", "known_error": "In our tests it missed 15 measured gaps of compounds of Tl, Pb or Bi by 0.4 eV on average, mostly too low, and eight refractive indices were 4% too high."}, "notes": ["Each transition is smeared by 0.1 eV, which limits how well an onset is placed.", "The onsets rest on HSE06's gap, which is too narrow in such halides, and leave out excitons, which lower a real edge and so take back part of that error. In our tests on five, that gap lay from 1.5 eV under the measured edge of absorption to 0.3 above it.", "The remaining notes are on the crystal's structure and ground state.", "Nearly all the compounds of At from which the hull is built are copies of like elements' compounds, so a missing competing phase is likelier than usual.", "Spin–orbit coupling, left out unless a result names it, is strong in At. In our r²SCAN tests it raised four astatides' formation energies by 0.2 eV per At atom, lowered KAtF₄'s by as much, and narrowed the astatides' gaps by up to 0.9 eV.", "The gap in r²SCAN+rVV10 is typically 20 to 30% too narrow, by our tests.", "With spin–orbit coupling a gap in r²SCAN+rVV10 is usually too narrow, so it needn't be nearer the real one than the gap without."], "values": {"refractive_index_at_long_wavelengths": 2.06, "electronic_permittivity": 4.25, "refractive_index_at_589_nm": 2.19, "birefringence_at_long_wavelengths": 0.001, "birefringence_at_589_nm": 0.001, "abbe_number": null, "onset_of_direct_absorption_at_1_per_μm_eV": 2.57, "onset_above_band_gap_eV": 0.04, "onset_of_direct_absorption_at_10_per_μm_eV": 4.02, "direct_absorption_at_589_nm_per_μm": 0, "efficiency_of_an_ideal_solar_cell_0.5_μm_thick_by_direct_absorption_percent": 10.9}, "structure": {"cell": {"a": 4.591, "c": 56.613}, "sites": [["Na", "6c", 0, 0, 0.2007], ["Na", "6c", 0, 0, 0.3979], ["Li", "3a", 0, 0, 0], ["At", "3b", 0, 0, 0.5], ["At", "6c", 0, 0, 0.0986], ["At", "6c", 0, 0, 0.3032]], "relaxed_in": "r²SCAN+rVV10", "starting_structure": "a guess, made by putting other elements into another crystal's structure, with its cell estimated from like compounds, by learned potentials and a fit to DFT's volumes"}, "ground_state": {"method": "r²SCAN+rVV10", "program": "dft", "energy_above_hull_meV_per_atom": 4, "magnetic_order": "none"}, "notes_on_the_results": {"notes": ["Every transition is moved up by 0.15 eV, which without the coupling would make the least direct gap 3.43 eV, as in HSE06. The coupling narrows r²SCAN's least direct gap by 0.90 eV, to 2.39 eV, which the shift makes 2.53 eV. It narrows r²SCAN's band gap by 0.90 eV, and the same change turns the 3.43 eV in HSE06 into 2.53 eV.", "The polarisations' onsets lie close together: their spread, from where one reaches 1 per μm to where all do, is 0.01 eV.", "Up to 10 eV, the mean ε₂, smoothed by 0.1 eV, has peaks of 7.4 at 6.0 eV and 5.1 at 7.9 eV.", "The mean index rises by 0.1623 from 656 to 486 nm, for an Abbe number of 7.3, which doesn't count, since the crystal absorbs at or near those wavelengths.", "Sunlight (AM1.5G) offers 5.8 mA/cm² above the band gap of 2.53 eV, of which a film 500 nm thick on a mirror, with no reflection at its front, absorbs 5.3. With only the radiative loss of a perfect absorber with that gap, a film's efficiency would be 10.9%.", "Without the coupling, by the same functional and shift, absorption would reach 1 per μm at 3.44 eV, which is 0.01 eV above its band gap of 3.43 eV; the index at 589 nm would be 2.09; the Abbe number would be 16.6; a film's efficiency would be 1.4%.", "HSE06's own gap with the coupling is 2.43 eV, where this spectrum takes 2.53."]}, "run_times": {"this_property": ["r²SCAN single point, 2 runs (10 atoms): 10 s (25 k-points) and 23 s (128 k-points) on 4 vCPUs (Intel Xeon).", "r²SCAN single point with band energies, 3 runs (10 atoms, 25 k-points): from 14 s (bands at 7 k-points) to 29 s (bands at 35 k-points) on 4 vCPUs (Intel Xeon), summing to 57 s.", "HSE06 single point with band energies (10 atoms, 16 k-points, bands at 2 k-points): 49 s on 16 vCPUs (Intel Xeon).", "r²SCAN+SOC single point with band energies (10 atoms, 25 k-points, with a search for the band edges over many further k-points): 84 s on 16 vCPUs (AMD EPYC).", "r²SCAN+SOC single point with independent-particle optics (10 atoms, 49 k-points, 3,136-point k-mesh for the optics, 120 empty bands): 34 min on 32 vCPUs (Intel Xeon).", "r²SCAN single point with independent-particle optics (10 atoms, 49 k-points, 3,136-point k-mesh for the optics, 60 empty bands): 4.1 min on 16 vCPUs (Intel Xeon).", "r²SCAN single point with independent-particle optics (10 atoms, 64 k-points, 60 empty bands, k·p interpolation between the k-points): 5.8 min on 4 vCPUs (Intel Xeon).", "Together these used 20 vCPU-hours."]}}